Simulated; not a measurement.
{"formula": "Ti5Co6In", "space_group": "Cmmm", "property": "plasma frequency and Fermi velocity", "method": {"name": "r²SCAN", "program": "The DFT code and BoltzTraP2 26.3.1", "known_error": "In our tests on 28 metals, its plasma frequencies missed the measured ones by 13% in the median and were mostly too high, most of all in the magnets Fe and FeSn, at 1.7 and 2.6 times the measured."}, "notes": ["BoltzTraP2 interpolated the bands from 1463 irreducible k-points. The sums over the Fermi surface are at 300 K, without spin–orbit coupling. The plasma frequency is Drude's, unscreened. All electrons are taken to have one mean free path λ, which isn't calculated. Correlations that make electrons heavier are left out.", "These are the figures of the magnetic order that is given, and can change much with that order.", "The remaining notes are on the crystal's structure and ground state.", "r²SCAN puts the magnetic metals Cr, Fe and Co too low in energy beside many of their compounds, so one that has been made can seem unstable, most of all where that element is among its competing phases.", "r²SCAN can give a metal moments that are too large, or that the real one lacks, and can choose the wrong order."], "values": {"plasma_frequency_eV": 2.4, "rms_fermi_velocity_1e5_m_per_s": 2.85, "resistivity_times_mean_free_path_1e-16_ohm_m2": 26.6, "lowest_plasma_frequency_eV": 2.07, "highest_plasma_frequency_eV": 2.74, "resistivity_times_mean_free_path_along_best_axis_1e-16_ohm_m2": 21.6, "resistivity_times_mean_free_path_along_worst_axis_1e-16_ohm_m2": 34.1, "spin_polarisation_of_current_percent": 100}, "structure": {"cell": {"a": 4.243, "b": 12.759, "c": 6.019}, "sites": [["Ti", "2a", 0, 0, 0], ["Ti", "4i", 0, 0.3326, 0], ["Ti", "4j", 0, 0.3359, 0.5], ["Co", "4l", 0, 0.5, 0.2311], ["Co", "8n", 0, 0.1738, 0.2445], ["In", "2d", 0, 0, 0.5]], "relaxed_in": "r²SCAN", "starting_structure": "a calculated one from the Alexandria database"}, "ground_state": {"method": "r²SCAN", "program": "dft", "energy_above_hull_meV_per_atom": 3, "magnetic_order": "ferromagnetic"}, "notes_on_the_results": {"notes": ["The plasma frequency is 2.74 eV along c, 2.33 along a and 2.07 along b, with a root mean square of 2.40.", "The resistivity times λ is 21.6 × 10⁻¹⁶ Ω m² along c, 26.8 along a and 34.1 along b, with a harmonic mean of 26.6.", "The mean plasma frequency is 2.39 eV for the majority spin and 0.11 eV for the minority spin, which add in squares. In these sums the two spins have 0.36 and 0.00 states per eV and atom. With one relaxation time, the current's spin polarisation is 100%, in favour of the majority spin."]}, "run_times": {"this_property": ["r²SCAN single point with band energies, 11 runs (12 atoms, 540 k-points, spin-polarised): from 22 s (bands at 258 k-points) to 41 s (bands at 320 k-points) on 16 vCPUs (AMD EPYC), summing to 5.5 min.", "BoltzTraP2, band interpolation and Boltzmann transport, 4 runs (12 atoms, 13 bands): from 4 s (88 irreducible k-points) to 11 s (1,463 irreducible k-points) on 4 vCPUs (AMD EPYC), summing to 25 s.", "Together these used 90 vCPU-minutes."]}}